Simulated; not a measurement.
{"formula": "ZrNbMn2", "space_group": "P4/mmm", "property": "magnetocrystalline anisotropy and orbital moments", "method": {"name": "r²SCAN with spin–orbit coupling, in the projected form, by second variation, summed by tetrahedra, without the spins' canting", "program": "dft", "known_error": "On 20 ferromagnetic metals in our tests, given their measured structures and orders, it had the measured easy direction for 16 and the anisotropy constant within a factor of two for 10, but another order can reverse its sign. r²SCAN has no unique form for spins that can tilt. On 60 random magnets with small cells, in the DFT code but with smearing, older PAW data and coarser k-meshes, the spin–orbit part in its multicollinear form, which we trust less, differed from the projected form's by a median of 21%, and had the other sign for 6."}, "notes": ["These values belong to the calculated collinear order, which may well not be the real one, and another order would have others.", "The anisotropy is for 0 K, and includes the dipolar energy. We haven't tested the orbital moments against measurements.", "The remaining notes are on the crystal's structure and ground state.", "r²SCAN can give a metal moments that are too large, or that the real one lacks, and can choose the wrong order.", "r²SCAN's large moments on Mn made several metals' volumes over 5% too large in our tests."], "caution": "The crystal's structure or ground state is in some doubt; see the notes after the results.", "structure": {"cell": {"a": 4.182, "c": 3.973}, "sites": [["Zr", "1a", 0, 0, 0], ["Nb", "1c", 0.5, 0.5, 0], ["Mn", "2e", 0, 0.5, 0.5]], "relaxed_in": "r²SCAN", "starting_structure": "a calculated one from the Alexandria database"}, "values": {"anisotropy_constant_MJ_per_m3": -0.29, "anisotropy_energy_meV_per_magnetic_atom": -0.064, "easy_plane_at_right_angles_to": "c", "direction_is_clear_of_the_k_point_error": true, "orbital_moments_μB": {"spins along c": {"Mn": -0.002}, "spins along a": {"Mn": 0.003}}}, "ground_state": {"method": "r²SCAN", "program": "dft", "energy_above_hull_meV_per_atom": 131, "magnetic_order": "antiferromagnetic"}, "notes_on_the_results": {"notes": ["In the calculated order, spins are parallel out to 2.96 Å, and opposed in all of the Mn–Mn pairs at 3.97 Å and in none at 4.18 Å. The real crystal's pattern can be another.", "Spin–orbit coupling is added to the collinear state by second variation. In r²SCAN the spin moments within atomic spheres are Mn ±3.57 μB.", "The spins lie in the plane at right angles to c. Along c they cost 0.064 meV per magnetic atom more, so K = −0.293 MJ/m³, to within about 0.014 from the k-points and how they are summed.", "In meV per magnetic atom, the energy along a less that along c is made of +0.099 from spin–orbit coupling in second variation with smearing, −0.002 from removing the smearing and −0.160 from the dipolar fields between the atoms (without a sample's shape). Half the change in each element's spin–orbit energy is Zr +0.054, Nb −0.023, Mn +0.068. That splits what two elements cause together equally between them, and would add up to the first part if second order were exact.", "Orbital moments are means over a site's atoms, projected on orthogonalised (Löwdin) atomic orbitals, in second variation, and positive where parallel to the atom's spin.", "The dipolar part is summed over the spin density of the run without spin–orbit coupling. It leaves out each atom's field on itself, taking an atom to be all the points that lie nearest to it. With touching spheres as the atoms, it would be −0.162 meV per magnetic atom, in place of −0.160.", "In its projected form, r²SCAN sees the spin density only along the direction that is being tested, so a tilt of the spins away from that direction has no exchange field. Symmetry lets the spins cant when they lie along some of these directions. The projected form leaves out the energy of that canting, which can exceed the whole anisotropy, and reverse its sign.", "The finest k-mesh has 3,240 points. The directions' energies are summed on it by tetrahedra, which have no smearing but converge more slowly with the k-mesh. The density, the spin and orbital moments and the elements' shares have a Gaussian smearing of 0.1 eV. The PAW data and the cutoff, of 528 eV, are the defaults of the DFT code.", "The remaining notes are on the crystal's structure and ground state.", "The crystal's relaxation moved far from the starting structure."]}, "run_times": {"this_property": ["r²SCAN single point (8 atoms, 405 k-points, spin-polarised): 18 s on 4 vCPUs (Intel Xeon).", "NumPy and SciPy, dipolar sum over the spin density: 4 s on 4 vCPUs (Intel Xeon).", "r²SCAN single point with force-theorem magnetic anisotropy, continued from the converged state (8 atoms, 405 k-points, 3,240-point k-mesh for the non-self-consistent bands, spin-polarised): 2.8 min on 4 vCPUs (Intel Xeon).", "Together these used 13 vCPU-minutes."]}}